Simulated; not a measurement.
{"fragment": "Hf(N(CH3)2)3Cp", "formula": "HfC11H23N3", "abbreviations": {"Cp": "cyclopentadienyl, C5H5"}, "face": "HfSi(210)", "about": "Part of a network of reactions for the thermal atomic layer deposition of HfSi on itself. The slab was cut from the crystal at rev-vdW-DF2's lattice (a = 6.878, b = 3.778, c = 5.234 Å), and is 6.0 Å thick, with its lowest 42% of atoms held and Si outermost. In rev-vdW-DF2 it had the lowest surface energy of 39 endings of 9 low-index faces that aren't polar, each in its smallest cell, at chemical potentials midway between those of the film's equilibria with its two neighbouring solids. In rev-vdW-DF2's tests of this slab with Cl, CO and an adatom, a finer k-mesh than the energies' moved an energy of adsorption by up to 0.004 eV (0.2%), a wider cell (where the site was the same) by 0.009 eV (0.5%), and more held layers by 0.07 eV (4.1%), where the percentages are of those energies' mean size.", "method": "Plane-wave PAW DFT. rev-vdW-DF2 made the structures and vibrations, from starts that learned potentials proposed, and r²SCAN+rVV10, optB88-vdW and RPBE are single points on those structures. optB88-vdW is close kin to rev-vdW-DF2, so their agreement shows little, and RPBE has no dispersion, so it binds large fragments too weakly. A star marks what is adsorbed. Each fragment is alone in its cell on a clean face, where a film that grows is crowded and rough. Energies are electronic, with no zero-point energy unless they say so. The slab is Hf48Si48, with its lowest 40 atoms held, in a cell of 2.14 nm² by 27.5 Å, with a dipole correction. Its k-mesh is 2×2 shifted for structures and 2×2 shifted for energies, which are extrapolated from a Gaussian smearing of 0.2 eV. Each energy had a search for lower electronic states. rev-vdW-DF2's also tested for a magnet, and the other methods have spin only where it found one. Free molecules and solids were relaxed in rev-vdW-DF2 too, in cells and meshes of their own, and each method has one cutoff for them and the slab. Atoms count as bonded within 1.22 times the sum of their covalent radii plus 0.1 Å, and hollows of different stacking aren't told apart. Wavenumbers are with the slab held still, so by the reduced mass the stretch of a bond to one of its atoms is too low, by up to about half where that atom is much the lighter.", "search": "The learned potential PET-MAD relaxed 112 starts, which were made by bringing the free molecule down onto the face, so a form that lies behind a barrier isn't among them. It then tried 96 changes to the lowest. Another learned potential relaxed 144 more starts. DFT relaxed 4 of the proposed structures. Its metal stayed off the slab. ", "known_errors": ["Against 9 binding energies of H, O and small molecules on Ru, Rh and Ir, derived from measurements, the mean absolute error was 0.33 eV (29% of the mean size) in rev-vdW-DF2, 0.49 (43%) in r²SCAN+rVV10, 0.33 (29%) in optB88-vdW and 0.29 (25%) in RPBE. In rev-vdW-DF2, all of them were too strong. RPBE's error is mostly that of NH₃ and two alkanes, which it binds too weakly or not at all. In rev-vdW-DF2, 7 differences between them of over 0.2 eV (0.61 on average) were 25% off, and 100% had the right sign. So rev-vdW-DF2 missed our pass mark (0.2 eV and 25%, with differences under 50% off and 85% right in sign). Trends between faces are barely tested. No measured case had a halogen, a precursor or a large ligand, or was on Mo or a compound.", "In all 26 whole reactions that were checked against tabulated enthalpies (of metal halides, carbonyls and RuO₄), all four methods put the way from the gaseous precursor to the film too far uphill, by a mean 1.6 to 1.9 eV a molecule (47% to 57% of the mean size). Their spread doesn't show this error, and how it's shared among the steps is unknown.", "A random 75 early fragments were searched again, about three times as hard and from another seed. In rev-vdW-DF2 that found a state over 0.1 eV lower (3% of a mean formation energy) in 6 of them, by at most 0.8 eV. The larger ones among them had had about 50 to 65 starts on PET-MAD, where later ones have 112."], "adsorption_energy_eV": {"reaction": "Hf(N(CH3)2)3Cp(g) → Hf(N(CH3)2)3(Cp)*", "rev-vdW-DF2": -1.62, "r²SCAN+rVV10": -1.8, "optB88-vdW": -1.76, "RPBE": 0.55, "range": "2.35 eV, 164% of their mean size (0.18 eV without RPBE)", "signs": "differ, but only by RPBE's"}, "formation_energy_eV": {"reaction": "Hf(solid) + 11 CH4(g) + 3 NH3(g) → Hf(N(CH3)2)3(Cp)* + 15 H2(g)", "rev-vdW-DF2": 7.47, "r²SCAN+rVV10": 8.57, "optB88-vdW": 7.0, "RPBE": 11.95, "range": "4.95 eV, 57% of their mean size (1.57 eV without RPBE)", "signs": "agree"}, "desorption": {"about": "Whole, by detailed balance with an ideal gas, assuming that every collision sticks with no barrier, on 15 sites a nm². It may react sooner. The adsorbate's atoms vibrate harmonically on a rigid slab, with imaginary modes and those under 50 cm⁻¹ raised to that, which understates the entropy of what is loosely bound.", "°C": [200, 300, 400], "rev-vdW-DF2_zero_point_change_on_adsorbing_eV": 0.04, "free_energy_of_adsorption_at_10_Pa_eV": {"rev-vdW-DF2": [0.06, 0.4, 0.74], "r²SCAN+rVV10": [-0.12, 0.22, 0.55], "optB88-vdW": [-0.09, 0.25, 0.59]}, "log10_rate_constant_per_s": {"rev-vdW-DF2": [4.2, 7.1, 9.1], "r²SCAN+rVV10": [2.3, 5.5, 7.7], "optB88-vdW": [2.7, 5.8, 8.0], "range": [1.9, 1.6, 1.4]}, "unbound_at_this_structure_or_too_weakly_bound_for_a_rate_in": ["RPBE"]}, "in_rev-vdW-DF2": {"bonded": "H to 1 Hf; N to 1 Hf", "bonds_to_the_slab_Å": {"H5–Hf(s)": [2.31], "N15–Hf(s)": [2.36]}, "own_bonds_Å": {"Hf1–N6": 2.04, "C2–N6": 1.43, "Hf1–C7": 2.83, "N6–C7": 1.45, "Hf1–N15": 2.3, "C11–N15": 1.49, "N15–C16": 1.49, "Hf1–N24": 2.06, "C20–N24": 1.45, "N24–C25": 1.45, "Hf1–C29": 2.54, "Hf1–C31": 2.51, "C29–C31": 1.42, "Hf1–C33": 2.49, "C31–C33": 1.42, "Hf1–C35": 2.51, "C33–C35": 1.42, "Hf1–C37": 2.55, "C29–C37": 1.42, "C35–C37": 1.42}, "bader_charge_e": -0.11, "bader_charges_e": {"Hf1": 2.23, "C2": 0.37, "N6": -1.16, "C7": 0.3, "C11": 0.27, "N15": -1.21, "C16": 0.26, "C20": 0.35, "N24": -1.15, "C25": 0.34, "C29": -0.14, "C31": -0.13, "C33": -0.18, "C35": -0.18, "C37": -0.16}, "work_function_eV": {"clean": 4.4, "with_it": 3.6}, "d_band_centre_of_the_bonded_atoms_when_clean_eV": 1.36, "largest_move_of_a_slab_atom_Å": 0.32, "wavenumbers_cm-1": "26 35 42 47 58 70 84 94 100 118 127 138 157 178 186 192 208 211 219 246 256 260 263 281 290 296 298 310 317 326 340 367 421 463 516 525 598 606 762 792 800 834 835 854 873 892 929 947 991 1004 1008 1012 1042 1043 1053 1057 1061 1062 1065 1066 1115 1116 1125 1128 1155 1180 1227 1242 1246 1332 1353 1360 1361 1375 1381 1387 1399 1402 1412 1413 1421 1422 1424 1430 1434 1437 1438 1442 1447 1450 1461 2622 2720 2843 2849 2868 2878 2885 2885 2888 2892 2907 2955 2958 2994 2995 3006 3036 3045 3061 3099 3128 3134 3150", "poses_and_their_eV_above_it_on_the_structures_mesh": [["H to 1 Hf; N to 1 Hf", 0.0], ["H to 1 Hf; N to 1 Hf", 0.05], ["N to 1 Hf", 0.17]], "structure_Å": "Hf1 0.00 0.00 3.35; C2 0.86 3.10 2.76; H3 0.73 3.92 3.49; H4 1.92 2.79 2.76; H5 0.62 3.60 1.78; N6 -0.03 2.00 3.00; C7 -1.40 2.37 2.72; H8 -2.11 1.55 2.95; H9 -1.73 3.26 3.31; H10 -1.53 2.65 1.65; C11 -1.23 -2.76 2.62; H12 -1.99 -3.43 2.18; H13 -0.25 -3.10 2.25; H14 -1.27 -2.91 3.72; N15 -1.49 -1.35 2.24; C16 -2.86 -1.03 2.75; H17 -3.58 -1.81 2.43; H18 -3.22 -0.08 2.34; H19 -2.88 -0.97 3.85; C20 -1.42 1.31 5.86; H21 -2.49 1.31 6.13; H22 -1.21 2.21 5.29; H23 -0.85 1.36 6.81; N24 -1.07 0.11 5.12; C25 -1.26 -1.06 5.96; H26 -2.33 -1.20 6.22; H27 -0.92 -1.98 5.47; H28 -0.71 -0.97 6.92; C29 2.33 0.46 4.26; H30 2.54 1.45 4.66; C31 1.80 -0.63 4.99; H32 1.55 -0.63 6.05; C33 1.63 -1.72 4.10; H34 1.26 -2.71 4.35; C35 2.08 -1.31 2.81; H36 2.12 -1.94 1.92; C37 2.51 0.04 2.91; H38 2.88 0.65 2.09; Hf(s) 1.23 3.38 -0.44; Hf(s) -1.40 -1.20 -0.11"}, "run_times": ["a search for a fragment's poses with the learned potential PET-MAD (134 atoms): 1,998 s on 16 vCPUs (AMD EPYC).", "relaxations with a learned potential, and not DFT (134 atoms): 42 s on one shared H100.", "rev-vdW-DF2 relaxation of a slab, 5 runs (96 to 134 atoms): 89 to 3,457 s each on 16 vCPUs (AMD EPYC, Intel Xeon).", "rev-vdW-DF2 single point on a slab, with a search for lower electronic states, 3 runs (96 to 134 atoms): 72 to 690 s each on 16 vCPUs (AMD EPYC, Intel Xeon).", "r²SCAN+rVV10 single point on a slab, with a search for lower electronic states, 2 runs (96 to 134 atoms): 357 to 381 s each on 16 vCPUs (AMD EPYC, Intel Xeon).", "optB88-vdW single point on a slab, with a search for lower electronic states, 2 runs (96 to 134 atoms): 92 to 98 s each on 16 vCPUs (AMD EPYC).", "RPBE single point on a slab, with a search for lower electronic states, 2 runs (96 to 134 atoms): 123 to 137 s each on 16 vCPUs (Intel Xeon).", "rev-vdW-DF2 force constants of an adsorbate by finite differences in the DFT code, 7 runs (134 atoms): 1,496 to 9,709 s each on 16 vCPUs (AMD EPYC, Intel Xeon)."]}